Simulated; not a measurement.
{"formula": "YGa", "space_group": "Cmcm", "property": "magnetic order and moments", "units": {"net spin moment": "μB per formula unit"}, "notes": ["The measured volume is a single paper's, mostly at room temperature, and other papers' can differ from it by 1 or 2%.", "A ground state's magnetic order is among collinear orders.", "A ground state's net spin moment is of the spins alone.", "A hybrid's magnetic order is among a few collinear orders from r²SCAN's search.", "The starting structure is a measured one from the Crystallography Open Database, with 4 atoms in the primitive cell.", "Each ground state has the lowest of a few collinear magnetic orders, which needn't be the real crystal's.", "A method without structure_from relaxed the crystal itself. Its time sums all of its runs on this crystal, with any search of magnetic orders. A method with structure_from starts from that ground state, whose runs its time leaves out, and so does one with relaxed_again_from, which then relaxes the crystal by its own method. Runs on elements and free atoms, which many crystals share, are mostly left out too. Machines differ, so like runs' times can differ severalfold. K-points are counted before symmetry."], "calculated": {"the local density approximation": [{"method": "LDA", "program": "our DFT code", "values": {"magnetic order": "none", "net spin moment": 0.0}, "volume_above_measured_percent": -5.8, "vCPU_hours": 0.3, "longest_run": "Our DFT code, LDA relaxation (4 atoms, 2,304 k-points, 5 steps): 17 s on 16 vCPUs (AMD EPYC)"}], "GGAs": [{"method": "BLYP", "program": "our DFT code", "values": {"magnetic order": "none", "net spin moment": 0.0}, "volume_above_measured_percent": 5.3, "vCPU_hours": 0.28, "longest_run": "Our DFT code, BLYP single point (8 atoms, 168 k-points, spin-polarised, light settings): 17 s on 4 vCPUs (Intel Xeon)"}, {"method": "PBE", "program": "VASP 6.6.1", "values": {"magnetic order": "none", "net spin moment": 0.0}, "volume_above_measured_percent": 1.4}, {"method": "PBE", "program": "our DFT code", "values": {"magnetic order": "none", "net spin moment": 0.0}, "volume_above_measured_percent": 1.4, "vCPU_hours": 0.26, "longest_run": "Our DFT code, PBE single point (8 atoms, 168 k-points, spin-polarised, light settings): 14 s on 4 vCPUs (Intel Xeon)"}, {"method": "PBEsol", "program": "our DFT code", "values": {"magnetic order": "none", "net spin moment": 0.0}, "volume_above_measured_percent": -2.6, "vCPU_hours": 0.26, "longest_run": "Our DFT code, PBEsol single point (8 atoms, 256 k-points, spin-polarised, light settings): 21 s on 4 vCPUs (AMD EPYC)"}, {"method": "PBEsol", "program": "VASP 6.6.1", "values": {"magnetic order": "none", "net spin moment": 0.0}, "volume_above_measured_percent": -2.6}, {"method": "revPBE", "program": "our DFT code", "values": {"magnetic order": "none", "net spin moment": 0.0}, "volume_above_measured_percent": 3.6, "vCPU_hours": 0.3, "longest_run": "Our DFT code, revPBE single point (8 atoms, 168 k-points, spin-polarised, light settings): 19 s on 4 vCPUs (Intel Xeon)"}, {"method": "RPBE", "program": "our DFT code", "values": {"magnetic order": "none", "net spin moment": 0.0}, "volume_above_measured_percent": 4.4, "vCPU_hours": 0.26, "longest_run": "Our DFT code, RPBE relaxation (4 atoms, 400 k-points, spin-polarised, 5 steps): 26 s on 4 vCPUs (Intel Xeon)"}], "GGAs with dispersion forces": [{"method": "BEEF-vdW", "program": "VASP 6.6.1", "values": {"magnetic order": "none", "net spin moment": 0.0}, "volume_above_measured_percent": 2.0}, {"method": "optB86b-vdW", "program": "VASP 6.6.1", "values": {"magnetic order": "none", "net spin moment": 0.0}, "volume_above_measured_percent": -1.1}, {"method": "PBE+D3", "program": "our DFT code", "values": {"magnetic order": "none", "net spin moment": 0.0}, "volume_above_measured_percent": -2.1, "vCPU_hours": 0.29, "longest_run": "Our DFT code, PBE+D3 relaxation (4 atoms, 400 k-points, spin-polarised, 6 steps): 22 s on 4 vCPUs (Intel Xeon)"}, {"method": "rev-vdW-DF2", "program": "VASP 6.6.1", "values": {"magnetic order": "none", "net spin moment": 0.0}, "volume_above_measured_percent": -0.8}, {"method": "revPBE+D3", "program": "our DFT code", "values": {"magnetic order": "none", "net spin moment": 0.0}, "volume_above_measured_percent": -2.8, "vCPU_hours": 0.37, "longest_run": "Our DFT code, revPBE+D3 relaxation (4 atoms, 400 k-points, spin-polarised, 6 steps): 30 s on 4 vCPUs (Intel Xeon)"}, {"method": "rVV10", "program": "VASP 6.6.1", "values": {"magnetic order": "none", "net spin moment": 0.0}, "volume_above_measured_percent": 2.2}, {"method": "vdW-DF-cx", "program": "VASP 6.6.1", "values": {"magnetic order": "none", "net spin moment": 0.0}, "volume_above_measured_percent": -2.1}, {"method": "vdW-DF2", "program": "VASP 6.6.1", "values": {"magnetic order": "none", "net spin moment": 0.0}, "volume_above_measured_percent": 7.2}, {"method": "vdW-DF3-opt2", "program": "VASP 6.6.1", "values": {"magnetic order": "none", "net spin moment": 0.0}, "volume_above_measured_percent": -1.2}], "meta-GGAs": [{"method": "LAK", "program": "VASP 6.6.1", "qualified_as": {"magnetic order": "with moments that are too faint to trust"}, "values": {"magnetic order": "ferromagnetic", "net spin moment": 0.26}, "volume_above_measured_percent": 4.3}, {"method": "MS2", "program": "VASP 6.6.1", "values": {"magnetic order": "none", "net spin moment": 0.0}, "volume_above_measured_percent": -0.6}, {"method": "revTPSS", "program": "VASP 6.6.1", "values": {"magnetic order": "none", "net spin moment": 0.0}, "volume_above_measured_percent": -1.4}, {"method": "r²SCAN", "program": "our DFT code", "qualified_as": {"magnetic order": "with moments that are too faint to trust"}, "values": {"magnetic order": "ferromagnetic", "net spin moment": 0.26}, "volume_above_measured_percent": 0.5, "vCPU_hours": 0.56, "longest_run": "Our DFT code, r²SCAN relaxation (4 atoms, 2,160 k-points, spin-polarised, 5 steps): 29 s on 16 vCPUs (Intel Xeon)"}, {"method": "r²SCAN", "program": "VASP 6.6.1", "qualified_as": {"magnetic order": "with moments that are too faint to trust"}, "values": {"magnetic order": "ferromagnetic", "net spin moment": 0.25}, "volume_above_measured_percent": 0.4}, {"method": "r²SCAN", "program": "ABINIT 10.8.3", "qualified_as": {"magnetic order": "with moments that are too faint to trust"}, "values": {"magnetic order": "ferromagnetic", "net spin moment": 0.25}, "volume_above_measured_percent": 0.4}, {"method": "r²SCAN+D3", "program": "our DFT code", "qualified_as": {"magnetic order": "with moments that are too faint to trust"}, "values": {"magnetic order": "ferromagnetic", "net spin moment": 0.26}, "volume_above_measured_percent": -1.1, "vCPU_hours": 0.53, "longest_run": "Our DFT code, r²SCAN+D3 single point (4 atoms, 320 k-points, spin-polarised, light settings): 31 s on 4 vCPUs (Intel Xeon)"}, {"method": "r²SCAN+D4", "program": "our DFT code", "qualified_as": {"magnetic order": "with moments that are too faint to trust"}, "values": {"magnetic order": "ferromagnetic", "net spin moment": 0.26}, "volume_above_measured_percent": -0.5, "vCPU_hours": 0.45, "longest_run": "Our DFT code, r²SCAN+D4 relaxation (4 atoms, 2,160 k-points, spin-polarised, 5 steps): 21 s on 16 vCPUs (AMD EPYC)"}, {"method": "r²SCAN+rVV10", "program": "our DFT code", "qualified_as": {"magnetic order": "with moments that are too faint to trust"}, "values": {"magnetic order": "ferromagnetic", "net spin moment": 0.26}, "volume_above_measured_percent": -0.6, "vCPU_hours": 0.6, "longest_run": "Our DFT code, r²SCAN+rVV10 single point (8 atoms, 192 k-points, spin-polarised, light settings): 44 s on 16 vCPUs (AMD EPYC)"}, {"method": "SCAN", "program": "VASP 6.6.1", "qualified_as": {"magnetic order": "undecided"}, "values": {"magnetic order": "ferromagnetic", "net spin moment": 0.24}, "volume_above_measured_percent": -0.3}], "hybrid functionals": [{"method": "B3LYP", "program": "our DFT code", "values": {"magnetic order": "none", "net spin moment": 0.0}, "volume_above_measured_percent": 3.7, "vCPU_hours": 7.8, "longest_run": "Our DFT code, B3LYP relaxation (4 atoms, 256 k-points, spin-polarised, 5 steps): 13 min on 16 vCPUs (AMD EPYC)"}, {"method": "HSE06", "program": "our DFT code", "qualified_as": {"magnetic order": "with moments that are too faint to trust"}, "values": {"magnetic order": "ferromagnetic", "net spin moment": 0.17}, "volume_above_measured_percent": 1.3, "vCPU_hours": 3.6, "longest_run": "Our DFT code, HSE06 relaxation (4 atoms, 256 k-points, spin-polarised, 4 steps): 4.5 min on 16 vCPUs (AMD EPYC)"}, {"method": "HSE06", "program": "VASP 6.6.1", "values": {"magnetic order": "none", "net spin moment": 0.0}, "volume_above_measured_percent": 0.9}, {"method": "HSE06+D3", "program": "our DFT code", "qualified_as": {"magnetic order": "with moments that are too faint to trust"}, "values": {"magnetic order": "ferromagnetic", "net spin moment": 0.18}, "volume_above_measured_percent": -3.6, "vCPU_hours": 5.6, "longest_run": "Our DFT code, HSE06+D3 relaxation (4 atoms, 256 k-points, spin-polarised, 5 steps): 9.9 min on 16 vCPUs (AMD EPYC)"}, {"method": "HSEsol", "program": "our DFT code", "qualified_as": {"magnetic order": "with moments that are too faint to trust"}, "values": {"magnetic order": "ferromagnetic", "net spin moment": 0.16}, "volume_above_measured_percent": -1.5, "vCPU_hours": 5.3, "longest_run": "Our DFT code, HSEsol relaxation (4 atoms, 256 k-points, spin-polarised, 4 steps): 8.5 min on 16 vCPUs (AMD EPYC)"}, {"method": "PBE0", "program": "our DFT code", "values": {"magnetic order": "none", "net spin moment": 0.0}, "volume_above_measured_percent": 1.0, "vCPU_hours": 2.8, "longest_run": "Our DFT code, PBE0 relaxation (4 atoms, 256 k-points, 5 steps): 3.1 min on 16 vCPUs (AMD EPYC)"}, {"method": "r²SCAN0", "program": "our DFT code", "qualified_as": {"magnetic order": "with moments that are too faint to trust"}, "values": {"magnetic order": "ferromagnetic", "net spin moment": 0.24}, "volume_above_measured_percent": 0.7, "vCPU_hours": 7.7, "longest_run": "Our DFT code, r²SCAN0 relaxation (4 atoms, 256 k-points, spin-polarised, 4 steps): 17 min on 16 vCPUs (AMD EPYC)"}, {"method": "r²SCANh", "program": "our DFT code", "qualified_as": {"magnetic order": "with moments that are too faint to trust"}, "values": {"magnetic order": "ferromagnetic", "net spin moment": 0.24}, "volume_above_measured_percent": 0.6, "vCPU_hours": 2.9, "longest_run": "Our DFT code, r²SCANh relaxation (4 atoms, 256 k-points, spin-polarised, 4 steps): 4.6 min on 16 vCPUs (AMD EPYC)"}]}, "without_a_value": [{"methods": ["AM05 in VASP"], "why": "Our set-up doesn't run it."}, {"methods": ["optB88-vdW in VASP"], "why": "Our set-up doesn't run it."}, {"methods": ["r²SCAN-L in VASP"], "why": "Our set-up doesn't run it."}, {"methods": ["OFR2 in VASP"], "why": "Our set-up doesn't run it."}]}